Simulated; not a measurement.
{"formula": "CaYbSbI", "space_group": "R3m", "property": "electric field gradients and quadrupole couplings", "method": {"name": "r²SCAN+rVV10", "program": "dft", "known_error": "In our tests on 74 crystals, 83 quadrupole couplings of various elements lay typically 10% from the measured ones, and within 25% four times in five, though small ones can be far off."}, "notes": ["The gradients are for atoms at rest. Vzz is the tensor's principal value of largest size. A coupling is the size of eQVzz/h, for the isotope's tabulated quadrupole moment Q (Stone, IAEA, INDC(NDS)-0833, 2021).", "Spin–orbit coupling is left out, which can move the gradients at and beside Yb, Sb and I. In our tests it moved some heavy elements' by next to nothing, and Bi's in Bi₂Se₃ by over half.", "The remaining notes are on the crystal's structure and ground state.", "r²SCAN binds trivalent Yb too weakly, by about 0.6 eV for each Yb atom beyond its usual error, and divalent YbCl₂ by 0.4, in our tests against measurement."], "caution": "Some of these results are doubtful; see the notes after them.", "values": {"sites": {"Ca": {"Vzz_1e21_V_per_m2": 1.46, "asymmetry": 0.0, "isotope": "43Ca", "quadrupole_coupling_size_MHz": 1.44, "highest_NQR_line_MHz": 0.308}, "Yb": {"Vzz_1e21_V_per_m2": null}, "Sb": {"Vzz_1e21_V_per_m2": 4.87, "asymmetry": 0.0, "isotope": "121Sb", "quadrupole_coupling_size_MHz": 64.0, "highest_NQR_line_MHz": 19.2}, "I": {"Vzz_1e21_V_per_m2": -5.14, "asymmetry": 0.0, "Vzz_axis": "along c", "isotope": "127I", "quadrupole_coupling_size_MHz": 85.6, "highest_NQR_line_MHz": 25.7}}}, "structure": {"cell": {"a": 4.553, "c": 22.079}, "sites": [["Ca", "3a", 0, 0, 0], ["Yb", "3a", 0, 0, 0.4751], ["Sb", "3a", 0, 0, 0.7384], ["I", "3a", 0, 0, 0.2357]], "relaxed_in": "r²SCAN+rVV10", "starting_structure": "a calculated one from the Open Quantum Materials Database"}, "ground_state": {"method": "r²SCAN+rVV10", "program": "dft", "energy_above_hull_meV_per_atom": 52, "magnetic_order": "none"}, "notes_on_the_results": {"notes": ["In 10²¹ V/m², Vzz comes out as +8.25 (asymmetry 0.00) at Yb. That isn't given as a value, since the f shell may be partly filled, and this calculation can't be relied on for which of its orbitals are filled.", "By Löwdin's projections, I's p orbital along the axis of Vzz holds 1.76 electrons, and the two across it 1.76 each on average. These counts move charge from anions to cations, so they compare only between sites with like neighbours, and to about 0.03 electron. In our tests an imbalance of under 0.2 electron followed the gradient poorly.", "At Ca and Sb, a coarser mesh of k-points may change the gradient by up to a quarter, or by 0.04 × 10²¹ V/m² where it is small.", "The remaining notes are on the crystal's structure and ground state.", "r²SCAN puts ytterbium's filled 4f states too high, which often closes a gap. In that functional the crystal's electrons nearly fill whole bands, so the real one may well be a semiconductor.", "Spin–orbit coupling takes the ground state's density of states at the Fermi level from 0.30 to 5.90 per eV per atom. So large a change may come from a sharp peak, and is then unreliable."]}, "run_times": {"this_property": ["r²SCAN+rVV10 single point with electric field gradients, 2 runs (4 atoms): 33 s (2,916 k-points) and 2.5 min (8,000 k-points) on 16 vCPUs (Intel Xeon).", "r²SCAN+rVV10 single point (4 atoms, 1,728 k-points): 2.4 min on 4 vCPUs (Intel Xeon).", "Together these used 59 vCPU-minutes."]}}